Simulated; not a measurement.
{"formula": "K3Eu(PO4)2", "space_group": "P2_1/m", "property": "relaxed structure and formation energy", "method": {"name": "r²SCAN", "program": "dft", "known_error": "On oxides and halides in our tests, it missed measured formation enthalpies by 0.07 eV per atom and volumes by 1% on average. Its competing phases and elements may have used any of our builds. Put on one zero, their energies agreed within 0.13 meV per atom in nine of ten, but about one magnetic run in fifty ended in another state."}, "notes": ["A learned potential took the relaxation's first steps, and DFT finished it. No distortion of lower symmetry was looked for, except any that an order of spins or orbitals brings, so the crystal may be unstable against one.", "The hull is built from a list of measured and predicted phases of these elements, in the same method. Most of those were relaxed by a learned potential and then loosely by DFT, which in a few left the potential's cell as it was.", "A label such as K1 counts that element's sites, in the structure's order.", "The formation energy is relative to bcc K, distorted bcc Eu (antiferromagnetic in r²SCAN), black P (measured enthalpies usually start from red P or else from white P, which lies higher) and O₂ molecules.", "r²SCAN puts Eu's filled 4f levels too high, which narrows the gap of a compound of divalent Eu or closes it, and its volume can be 5% too small. It also binds trivalent Eu too weakly, by about 0.6 eV for each Eu atom beyond its usual error, in our test against measurement.", "Beside the open 4f shell of trivalent Ce, Eu or Yb, the gap in r²SCAN usually opens at the 4f levels, and was 4 to 8 times too narrow in our tests on five oxides.", "r²SCAN can choose the wrong magnetic order, or give one to a crystal that really has none."], "caution": "Some of these results are doubtful; see the notes after them.", "structure": {"cell": {"a": 7.391, "b": 5.668, "c": 9.479, "beta": 90.76}, "sites": [["K", "2e", 0.0071, 0.25, 0.1907], ["K", "2e", 0.3014, 0.25, 0.9177], ["K", "2e", 0.8632, 0.25, 0.5908], ["Eu", "2e", 0.5076, 0.25, 0.2896], ["P", "2e", 0.3095, 0.25, 0.5727], ["P", "2e", 0.7346, 0.25, 0.9115], ["O", "2e", 0.2154, 0.25, 0.4259], ["O", "2e", 0.5143, 0.25, 0.5455], ["O", "2e", 0.6754, 0.25, 0.0676], ["O", "2e", 0.9401, 0.25, 0.8993], ["O", "4f", 0.2553, 0.028, 0.6569], ["O", "4f", 0.3443, 0.5275, 0.162]], "relaxed_in": "r²SCAN", "before_relaxation": {"source": "a measured one from the Crystallography Open Database", "space_group": "P2_1/m", "cell": {"a": 7.419, "b": 5.623, "c": 9.455, "beta": 90.87}, "sites": [["K", "2e", 0.0055, 0.25, 0.1907], ["K", "2e", 0.2949, 0.25, 0.9188], ["K", "2e", 0.8646, 0.25, 0.5913], ["Eu", "2e", 0.5067, 0.25, 0.291], ["P", "2e", 0.3095, 0.25, 0.5736], ["P", "2e", 0.7299, 0.25, 0.9116], ["O", "2e", 0.213, 0.25, 0.4237], ["O", "2e", 0.5132, 0.25, 0.5504], ["O", "2e", 0.6739, 0.25, 0.0674], ["O", "2e", 0.9371, 0.25, 0.8978], ["O", "4f", 0.2542, 0.023, 0.6562], ["O", "4f", 0.3458, 0.5271, 0.1625]]}}, "values": {"formation_energy_eV_per_atom": -2.698, "energy_above_hull_meV_per_atom": 0, "cohesive_energy_eV_per_atom": 5.14, "band_gap_eV": 0.45, "gap_is_direct": false, "least_direct_gap_eV": 0.46, "density_g_per_cm3": 3.84, "volume_Å3_per_atom": 14.18, "magnetic_order": "ferromagnetic", "kind_of_order_is_decided_in_this_method": false, "net_moment_μB_per_formula_unit": 6.0, "dimensions_of_bonding": 3, "is_polar": false, "nearest_neighbours_Å": {"P–O": 1.52, "Eu–O": 2.31, "K–O": 2.61}, "neighbours": {"K1": "9 O at 2.69 to 2.99 Å", "K2": "10 O at 2.67 to 3.09 Å", "K3": "11 O at 2.61 to 3.21 Å", "Eu": "7 O at 2.31 to 2.53 Å [2 more O at 3.24 Å]", "P1 and P2": "4 O at 1.52 to 1.55 Å", "O1, O3, O5 and O6": "1 P at 1.55 Å, 1 Eu at 2.31 to 2.53 Å and 4 K at 2.69 to 3.21 Å", "O2": "1 P at 1.54 Å, 1 Eu at 2.43 Å and 1 K at 2.61 Å", "O4": "1 P at 1.52 Å and 5 K at 2.67 to 2.99 Å"}, "shortest_distances_of_other_pairs_Å": {"K–P": 3.2, "K–K": 3.4, "K–Eu": 3.74}, "lowest_mixture_of_other_formulas": [{"formula": "K3PO4", "space_group": "Pnma", "share_of_atoms": 0.571, "formation_energy_eV_per_atom": -2.393, "structure_is_from": "the Materials Project"}, {"formula": "EuPO4", "space_group": "P2_1/c", "share_of_atoms": 0.429, "formation_energy_eV_per_atom": -2.972, "structure_is_from": "the Materials Project"}], "energy_above_that_mixture_meV_per_atom": -57}, "measured": ["Measured at an unlisted temperature: a = 7.419 Å, b = 5.623 Å, c = 9.455 Å and β = 90.87° (Zhurnal Neorganicheskoi Khimii 46, 805, 2001; COD 1531872). The relaxed volume is 0.7% larger. In the measured cell, the relaxed fractional coordinates put every atom within 0.05 Å of its measured place.", "Measured: volume 14.08 Å³/atom (diffraction)."], "notes_on_the_results": {"notes": ["The lowest orders that were compared lie within 1 meV per magnetic atom of each other, so in this method the crystal would order only below about 10 K, if at all, unless other pairs of spins couple more strongly.", "Through its 7 O, Eu shares an edge with 1 P, and corners with 5 P. Through its 4 O, P1 shares an edge with 1 Eu, and corners with 2 Eu. Through its 4 O, P2 shares corners with 3 Eu. That count leaves out K.", "Learned potentials relaxed some other structures of this formula and put them higher, and DFT didn't calculate them, so one may still be lower. The nearest is in space group C2/m, and is estimated to lie about 35 meV per atom higher.", "The relaxed crystal is itself among the listed phases, one from the Materials Project, and the Materials Project or the COD lists a sample in its space group.", "Its Eu has a moment of about 6 μB, which marks it as trivalent, or nearly so. The real trivalent ion has no moment in its ground state, since its orbital moment, which is left out here, cancels its spin. r²SCAN also puts its one empty majority-spin 4f level at or just above the Fermi level, which closes any real gap or makes it far too narrow.", "The magnetic order is undecided, since the lowest states are too close to rank with confidence.", "The band gap is indirect, from a point near k = (0, 0.44, 0.5) to Γ. Both edges of the gap belong to the majority spin. The least direct gap within one spin lies at the zone-boundary point k = (0.5, 0, 0). Here k is in the reciprocal axes of the conventional cell."]}, "run_times": {"relaxation_and_ground_state": ["The learned potential PET-OMat, first guess at the structure, which DFT may not use (28 atoms): 12 s on 4 vCPUs (AMD EPYC).", "r²SCAN single point, 16 runs (spin-polarised): from 11 s (28 atoms, 48 k-points, light settings) to 59 s (56 atoms, 48 k-points) on 16 vCPUs (AMD EPYC), summing to 6.4 min.", "r²SCAN relaxation (28 atoms, 48 k-points, spin-polarised, 7 steps): 40 s on 16 vCPUs (AMD EPYC).", "r²SCAN single point with band energies, 3 runs (28 atoms, 96 k-points, spin-polarised): from 27 s (bands at 9 k-points) to 56 s (bands at 118 k-points) on 16 vCPUs (AMD EPYC), summing to 2.1 min.", "Together these used 2.5 vCPU-hours."]}}